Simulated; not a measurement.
{"formula": "Sr3AcSb2N", "space_group": "Immm", "property": "orbital make-up of the electronic states", "method": {"name": "r²SCAN+rVV10, with Löwdin's projections of the states", "program": "our DFT code", "known_error": "In our tests on 61 crystals, our DFT code and VASP agreed within 0.05 eV on a centre and 1 point on a share nine times in ten, but another choice of orbitals often changes a share by 10 to 60% of itself, and typically moves a centre by 0.1 eV, or by 0.3 for an early metal's d and 0.7 for a metal's p."}, "notes": ["Our DFT code projects the states on free atoms' orbitals, made orthogonal by Löwdin's method, and our own script averages over energy, so counts and shares are approximate.", "A shell's centre is the mean energy of the middle 80% of its filled states, over all its element's atoms, and its marks are the means around their 10% and 90% points. Its count includes its share of the bonds, so a formally empty shell has one too.", "What a shell has below the lowest energy that is counted, as in the 2s bands of N, O and F, is left out, so its count can be short.", "Energies are from the valence-band top, and states are counted down to −12 eV, or −17 for Sb 5s. A shell may have gaps between its marks, so its centre is a mean and needn't be a level. Weight in a distant band can pull a mark far out, and the centre too.", "The shares of the highest filled and the lowest empty state are means over any states that are degenerate with them. Those within 0.3 eV can differ, since a flatter band nearby can outweigh that state.", "The rest of the states lies in shells that aren't named, such as most elements' outer s, or in no orbital, as between the atoms. Most metals' empty p shells aren't projected on, so their neighbours' counts and shares take in part of that weight.", "The empty d shell of Sr is projected on for the shares, and not for the counts.", "The d shells of Sr and Ac are wide enough to take in part of the neighbours' states, so their weight in the filled states can be too high.", "The f shell of Ac is empty in the free atom, so its count is mixed in from other states, and its weight in the filled states depends much on the projection.", "These states are calculated without spin–orbit coupling, which would split Sb 5p.", "The remaining notes are on the crystal's structure and ground state.", "Without spin–orbit coupling, a narrow gap in r²SCAN+rVV10 of a compound of Sb, Te, Hg or Tl can be too wide as well as too narrow."], "values": {"filled_shells": {"Ac 6d": {"electrons_per_atom": 2.0, "centre_eV": -2.47, "lower_mark_eV": -7.2, "upper_mark_eV": -1.3}, "Ac 5f": {"electrons_per_atom": 0.6, "centre_eV": -2.14, "lower_mark_eV": -8.4, "upper_mark_eV": -0.7}, "Sb 5s": {"electrons_per_atom": 1.7, "centre_eV": -8.53, "lower_mark_eV": -8.8, "upper_mark_eV": -8.2}, "Sb 5p": {"electrons_per_atom": 4.5, "centre_eV": -1.67, "lower_mark_eV": -2.7, "upper_mark_eV": -1.0}, "N 2p": {"electrons_per_atom": 4.3, "centre_eV": -1.76, "lower_mark_eV": -2.8, "upper_mark_eV": -0.6}}, "shares_within_0.3_eV_of_the_valence_band_top_percent": {"N 2p": 74, "Ac 5f": 9, "Sr 4d": 6, "Ac 6d": 1, "the rest": 9}, "shares_within_0.3_eV_of_the_conduction_band_bottom_percent": {"Sr 4d": 44, "Ac 6d": 35, "Sb 5p": 6, "Sb 5s": 1, "Ac 5f": 1, "the rest": 12}, "shares_of_the_highest_filled_state_percent": {"N 2p": 79, "Ac 5f": 12, "Sb 5p": 1, "Sr 4d": 1, "the rest": 8}, "shares_of_the_lowest_empty_state_percent": {"Sr 4d": 51, "Ac 6d": 33, "Sb 5p": 2, "Sb 5s": 1, "the rest": 12}}, "structure": {"cell": {"a": 5.106, "b": 5.108, "c": 17.133}, "sites": [["Sr", "2a", 0, 0, 0], ["Sr", "4j", 0.5, 0, 0.3334], ["Ac", "2c", 0.5, 0.5, 0], ["Sb", "4j", 0.5, 0, 0.1385], ["N", "2d", 0.5, 0, 0.5]], "relaxed_in": "r²SCAN+rVV10", "starting_structure": "a calculated one from the Alexandria database"}, "ground_state": {"method": "r²SCAN+rVV10", "program": "our DFT code", "energy_above_hull_meV_per_atom": 0, "magnetic_order": "none"}, "run_times": {"this_property": ["Our DFT code, r²SCAN+rVV10 single point with density of states, 2 runs (7 atoms, 6×6×6 k-mesh, 12×12×12 k-mesh for the density of states): 25 to 60 s each on 16 vCPUs.", "Of these, the runs added for the analysis of the shells (methods run: r²SCAN+rVV10) used 16 vCPU-minutes.", "Of these, the runs added for the analysis of the band edges (methods run: r²SCAN+rVV10) used 6.7 vCPU-minutes.", "A calculation may also rest on runs that weren't added for it."]}}